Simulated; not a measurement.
{"material": "amorphous Hf₆₀La₃₅Al₅ oxide", "family": "amorphous high-κ oxides", "design": {"base": "Hf", "second": "Al", "second_percent": 5, "third": "La", "third_percent": 35, "fourth": null, "fourth_percent": 0, "nitrogen": 0}, "nominal_atomic_percent": {"Al": 1.79, "Hf": 21.43, "La": 12.5, "O": 64.29}, "method": "One cell of this glass, which learned potentials quenched from the melt and DFT then relaxed. One cell's values scatter about the glass's. Springs kept the hot anions from pairing. So fast a quench leaves more disorder than a real glass has, and the composition may really crystallise or unmix. VASP then calculated the cells in r²SCAN+rVV10 at one k-point, without spin. A cell counts as relaxed if no force is over 0.15 eV/Å. A learned potential proposes how the ions follow a strain or a field, and directions in which it slides are pinned. That can leave one cell's modulus a fifth too high. The moduli are Voigt's averages, an upper bound. Neighbours are counted within 1.32 times the cation's usual distance to its three nearest anions, and their means are over the cations. The mean bond length averages each kind of bond's median. The formation energy is from the elements' crystals and molecules, whose runs had their own cutoff and k-meshes, with no correction. The electrons' responses are plain r²SCAN's. The spectrum is of independent electrons on a finer mesh, with the empty bands raised by HSE06's shift. Tauc's line is fitted where α is 30,000 to 200,000 per cm, and no gap is given where it ends well below the cells' lowest transitions. The index is at 633 nm, from ε∞ in a finite field, with that spectrum's dispersion.", "check_against_measurements": {"summary": "Against measurements on dense films and bulk glasses of oxides and oxynitrides, this method's mean error, and its root-mean-square error in a change, were: density 1% low and 5% (45 cases); Young's modulus 18% low and 21% (29 cases); index 1% high and 3% (34 cases); dielectric constant κ 3% low and 37% (76 cases); Tauc gap 13% low and 23% (31 cases, and 1 with no value). Over amorphous materials of all sorts, they were 1% high and 2% for 50 bond lengths, and 1% high and 13% for 53 coordination numbers. No formation energy or thermal conductivity was compared.", "properties": {"density": {"bar": "met", "least_change_taken_as_resolved": "12%"}, "Young's modulus": {"bar": "missed, with an error in a change of 21% (23% among films), against a bar of 11% and 64% for predicting no change", "least_change_taken_as_resolved": "26%"}, "refractive index": {"bar": "missed, with an error in a change of 4.1% among films, against a bar of 3.5% and 19% for predicting no change", "least_change_taken_as_resolved": "7%"}, "dielectric constant κ": {"bar": "missed, with an error in a change of 37% (45% among films), against a bar of 15% and 90% for predicting no change", "least_change_taken_as_resolved": "57%"}, "Tauc gap": {"bar": "missed, with an error in a change of 23%, against a bar of 9% and 39% for predicting no change", "least_change_taken_as_resolved": "26%"}, "mean bond length": {"bar": "missed, with an error in a change of 2.7% among films, against a bar of 2% and 22% for predicting no change", "least_change_taken_as_resolved": "4%"}, "mean coordination number": {"bar": "missed, with an error in a change of 13% (15% among films), against a bar of 10% and 69% for predicting no change", "least_change_taken_as_resolved": "17%"}}}, "known_limit": "In the comparison with measurements, five of nine films with much La or Zr had a calculated κ of 1.6 to 1.8 times the measured one, though two of LaLuO₃ had a third too little. So a rise in κ that comes from adding either may not be real.", "atoms_in_the_cell": {"Al": 2, "Hf": 21, "La": 12, "O": 63}, "density_g_per_cm3": 8.252, "youngs_modulus_gpa": 119.567, "mean_coordination": 6.686, "mean_bond_length_angstrom": 2.257, "formation_energy_ev_per_atom": -3.737, "static_dielectric_constant": 23.241, "refractive_index": 2.09, "tauc_gap_ev": 5.433, "bulk_modulus_gpa": 103.686, "shear_modulus_gpa": 45.713, "electronic_dielectric_constant": 4.246, "hse06_gap_between_levels_at_gamma_ev": 5.342, "failures": [], "structure_from_the_learned_potential": {"cubic_cell_side_angstrom": 10.956, "positions_angstrom": {"Al": [[9.499, 5.899, 1.334], [8.774, 8.931, 0.191]], "Hf": [[4.006, 7.88, 5.83], [1.955, 5.405, 4.722], [9.555, 10.367, 5.188], [5.131, 2.548, 2.427], [0.938, 8.131, 6.351], [4.195, 3.998, 10.633], [2.472, 1.274, 0.513], [1.394, 4.078, 1.764], [9.495, 5.838, 4.998], [6.078, 0.097, 5.762], [5.257, 1.62, 8.707], [3.949, 7.229, 2.523], [4.282, 9.057, 8.77], [10.47, 0.52, 1.572], [7.983, 2.064, 3.867], [10.683, 2.158, 9.076], [2.311, 6.39, 10.899], [4.523, 2.822, 5.71], [0.031, 2.857, 5.289], [8.43, 0.171, 8.677], [6.018, 5.178, 4.101]], "La": [[7.247, 8.42, 3.476], [6.495, 6.369, 10.929], [7.809, 2.613, 0.294], [0.757, 9.628, 9.671], [7.497, 4.107, 7.522], [7.527, 7.873, 7.196], [2.076, 4.515, 7.926], [5.562, 10.368, 0.763], [9.975, 6.253, 9.138], [0.429, 8.126, 2.619], [2.06, 0.636, 6.964], [2.76, 10.725, 3.676]], "O": [[3.208, 3.112, 1.515], [10.187, 10.253, 3.256], [9.059, 6.008, 6.938], [5.537, 8.467, 10.165], [0.618, 2.454, 7.236], [3.735, 5.51, 9.342], [2.34, 7.933, 1.29], [5.901, 1.733, 4.395], [4.831, 9.016, 2.525], [5.093, 7.637, 7.474], [0.57, 9.948, 5.656], [8.539, 4.727, 0.537], [1.4, 1.438, 4.81], [5.763, 4.376, 6.026], [10.368, 9.5, 0.672], [8.529, 9.277, 9.452], [0.703, 3.973, 3.647], [9.235, 1.899, 2.368], [2.341, 5.725, 2.741], [4.417, 3.777, 3.848], [6.659, 1.332, 1.851], [3.984, 0.802, 1.989], [1.393, 7.288, 9.463], [8.982, 8.442, 5.259], [10.84, 4.152, 9.132], [3.139, 10.119, 10.053], [8.678, 2.296, 8.612], [7.836, 10.427, 6.896], [9.461, 1.469, 5.287], [7.492, 6.127, 8.906], [6.227, 1.889, 6.921], [0.733, 2.235, 1.203], [9.654, 0.992, 10.676], [0.312, 5.793, 1.008], [9.027, 3.857, 4.871], [5.094, 10.608, 7.857], [2.765, 3.911, 5.762], [7.392, 6.358, 4.979], [4.068, 1.924, 10.349], [2.703, 9.059, 7.17], [7.622, 10.862, 4.326], [1.485, 10.796, 1.597], [6.988, 3.705, 3.157], [3.641, 2.41, 7.636], [6.759, 0.717, 9.821], [2.391, 6.578, 6.425], [5.711, 3.847, 0.945], [10.645, 8.176, 7.802], [8.982, 7.206, 0.244], [4.172, 6.079, 0.782], [1.419, 1.181, 9.706], [5.883, 3.499, 9.281], [5.603, 9.108, 5.3], [5.998, 6.557, 2.55], [4.007, 0.651, 5.522], [0.313, 4.821, 5.986], [7.545, 9.286, 1.337], [10.412, 0.182, 8.194], [9.368, 6.553, 2.949], [4.267, 6.392, 4.485], [0.367, 6.96, 4.726], [2.646, 8.42, 4.221], [2.069, 4.358, 10.726]]}}, "structure_relaxed_by_dft": {"cubic_cell_side_angstrom": 10.923, "positions_angstrom": {"Al": [[9.473, 5.873, 1.342], [8.726, 8.906, 0.204]], "Hf": [[3.986, 7.861, 5.806], [1.971, 5.384, 4.682], [9.543, 10.341, 5.214], [5.101, 2.549, 2.424], [0.929, 8.09, 6.36], [4.202, 3.983, 10.585], [2.458, 1.288, 0.501], [1.381, 4.078, 1.73], [9.48, 5.847, 5.002], [6.059, 0.088, 5.747], [5.254, 1.597, 8.681], [3.932, 7.214, 2.512], [4.239, 8.993, 8.748], [10.416, 0.507, 1.566], [7.953, 2.058, 3.855], [10.655, 2.182, 9.042], [2.323, 6.374, 10.844], [4.49, 2.8, 5.697], [0.034, 2.864, 5.273], [8.437, 0.154, 8.666], [5.995, 5.169, 4.113]], "La": [[7.225, 8.418, 3.465], [6.473, 6.341, 10.912], [7.765, 2.599, 0.282], [0.757, 9.615, 9.675], [7.483, 4.098, 7.493], [7.49, 7.853, 7.171], [2.068, 4.524, 7.89], [5.515, 10.351, 0.753], [9.919, 6.257, 9.154], [0.438, 8.11, 2.619], [2.045, 0.632, 6.988], [2.689, 10.706, 3.674]], "O": [[3.192, 3.125, 1.49], [10.178, 10.226, 3.266], [9.05, 6.007, 6.944], [5.506, 8.427, 10.146], [0.602, 2.46, 7.214], [3.754, 5.512, 9.307], [2.337, 7.92, 1.26], [5.869, 1.724, 4.379], [4.837, 8.988, 2.521], [5.059, 7.598, 7.451], [0.597, 9.902, 5.63], [8.568, 4.687, 0.502], [1.38, 1.429, 4.797], [5.726, 4.355, 6.028], [10.329, 9.432, 0.692], [8.526, 9.222, 9.427], [0.713, 3.955, 3.618], [9.199, 1.902, 2.345], [2.323, 5.722, 2.698], [4.376, 3.773, 3.846], [6.624, 1.332, 1.85], [3.934, 0.817, 2.005], [1.489, 7.315, 9.377], [8.998, 8.396, 5.241], [10.811, 4.171, 9.075], [3.135, 10.106, 10.025], [8.658, 2.281, 8.586], [7.829, 10.38, 6.878], [9.438, 1.468, 5.265], [7.473, 6.105, 8.89], [6.21, 1.868, 6.894], [0.704, 2.237, 1.172], [9.628, 0.926, 10.612], [0.31, 5.798, 0.951], [8.981, 3.858, 4.886], [5.056, 10.558, 7.841], [2.713, 3.858, 5.733], [7.36, 6.349, 4.997], [4.096, 1.89, 10.341], [2.69, 9.033, 7.139], [7.611, 10.83, 4.328], [1.458, 10.757, 1.544], [6.95, 3.692, 3.166], [3.635, 2.422, 7.645], [6.749, 0.683, 9.783], [2.392, 6.549, 6.404], [5.712, 3.844, 0.948], [10.601, 8.168, 7.814], [8.889, 7.18, 0.295], [4.157, 6.037, 0.781], [1.432, 1.202, 9.642], [5.891, 3.473, 9.267], [5.622, 9.052, 5.303], [5.975, 6.534, 2.556], [3.984, 0.64, 5.511], [0.305, 4.828, 5.952], [7.527, 9.333, 1.346], [10.408, 0.181, 8.123], [9.351, 6.521, 2.955], [4.227, 6.354, 4.474], [0.394, 6.941, 4.711], [2.65, 8.382, 4.175], [2.068, 4.33, 10.644]]}}, "run_times": ["melt and quench on the learned potential PET-MAD-S 1.6 (with VASP's single points, to correct its pressure), 6 runs (98 to 101 atoms): 7,305 to 8,779 s each on 4 vCPUs (AMD EPYC).", "r²SCAN+rVV10 relaxation in VASP, 6 runs (98 to 101 atoms): 699 to 2,886 s each on 16 vCPUs (AMD EPYC, Intel Xeon).", "r²SCAN response to a field in VASP, 4 runs (98 to 101 atoms): 1,224 to 3,667 s each on 16 vCPUs (AMD EPYC, Intel Xeon).", "r²SCAN+rVV10 force constants in VASP, 4 runs (98 to 101 atoms): 1,050 to 1,510 s each on 16 vCPUs (AMD EPYC, Intel Xeon).", "r²SCAN+rVV10 elastic constants in VASP, 6 runs (98 to 101 atoms): 1,570 to 4,211 s each on 16 vCPUs (AMD EPYC, Intel Xeon).", "HSE06 levels in VASP, 4 runs (98 to 101 atoms): 353 to 701 s each on 16 vCPUs (AMD EPYC, Intel Xeon).", "r²SCAN optical spectrum in VASP, 4 runs (98 to 101 atoms): 927 to 1,440 s each on 16 vCPUs (AMD EPYC, Intel Xeon)."]}